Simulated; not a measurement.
{"formula": "Cu3Sb0.75Fe0.25S4", "space_group": "I-42m", "property": "random alloy", "of": {"alloy": "Cu3Sb1-xFexS4", "x": 0.25}, "method": {"name": "r²SCAN on a special quasirandom cell of 128 atoms, at 0 K and without the entropy of mixing", "program": "The DFT code, and icet 4.0 for the arrangement", "known_error": "We have no test on such alloys, and in our tests on eight alloys of two metals, the mixing energy missed the measured or fitted one by 17 meV per atom on average, and by 48 in Cu–Au."}, "notes": ["In our tests two codes' mixing energies differed by up to 1.3 meV per atom, which here would be 0.06 eV in the interaction parameter.", "In our tests on metals, r²SCAN made strong magnets' moments 14% too large on average, and gave moments to many that have no magnetic order, which can also shift a mixing energy.", "Without a U, r²SCAN's gap in a compound with moments on an open d shell can be several times too narrow, or missing.", "The cell holds only 4 Fe atoms, so it is a rough stand-in for a random alloy.", "The distances are means over each shared site's 4 nearest atoms."], "structure": {"cell": {"a": 5.327, "c": 10.657}, "sites": [["Cu", "2a", 0, 0, 0], ["Cu", "4d", 0, 0.5, 0.25], [{"Sb": 0.75, "Fe": 0.25}, "2b", 0, 0, 0.5], ["S", "8i", 0.2416, 0.2416, 0.1299]], "relaxed_in": "r²SCAN", "starting_structure": "one between the relaxed Cu3SbS4 and Cu3FeS4, both begun in the structure of Cu3SbS4, which is a measured one from the Crystallography Open Database"}, "values": {"mixing_energy_meV_per_atom": -1.0, "interaction_parameter_eV_per_shared_site": -0.042, "formation_energy_eV_per_atom": -0.337, "net_spin_moment_μB_per_atom": 0.1, "mean_sizes_of_spin_moments_in_atomic_spheres_μB": {"Fe": 3.34}, "density_g_per_cm3": 4.66, "volume_Å3_per_atom": 18.9, "volume_above_vegards_law_percent": -0.1, "mean_nearest_neighbour_distances_Å": {"Sb–S": 2.43, "Fe–S": 2.26}}, "ground_state": {"method": "r²SCAN", "program": "dft", "energy_above_hull_meV_per_atom": 11}, "notes_on_the_results": {"notes": ["Among measured and predicted phases the hull is of Cu9Sb4S12 (R3), CuS (R-3m), CuFeS2 (I-42d) and S, and lies 12 meV per atom below the end members in this structure, from which the mixing energy is taken.", "The mixing energy takes the end members on the cell's own k-points, and would be −0.9 meV per atom with them on their usual meshes. In our tests on small cells of metals, the k-points left errors of up to 4 meV per atom in the mixing energy.", "The cell's spins were started in the ferromagnetic order that was found for Cu3FeS4. No other start was tried, so a lower state may exist, and a real alloy's spins may be disordered. The mixing energy is taken from each end member's own lowest state, which for Cu3SbS4 has no moments.", "The structure is the supercell's average, in Cu3SbS4's symmetry, and the atoms lie up to 0.14 Å from its sites. A learned potential took the relaxation's first steps, and DFT finished it.", "The formation energy is relative to fcc Cu, rhombohedral Sb, ferromagnetic bcc Fe and orthorhombic S₈.", "The CuS on the hull lies 8 meV per atom below a measured form, which is in space group P6_3/mmc (COD 9009723)."]}, "run_times": {"this_property": ["r²SCAN single point, 5 runs (8 atoms): from 7 s (200 k-points, spin-polarised, light settings) to 25 s (75 k-points, spin-polarised) on 4 vCPUs, summing to 73 s.", "r²SCAN relaxation (8 atoms, 245 k-points, 3 steps): 18 s on 4 vCPUs (Intel Xeon 6975P-C).", "r²SCAN single point with band energies, 3 runs (8 atoms, 288 k-points): from 12 s (bands at 24 k-points) to 45 s (bands at 153 k-points) on 4 vCPUs, summing to 93 s.", "r²SCAN single point with density of states (8 atoms, 147 k-points, 1,176-point k-mesh for the density of states): 9 s on 4 vCPUs (AMD EPYC 9R45).", "r²SCAN+SOC single point with density of states (8 atoms, 147 k-points, 1,176-point k-mesh for the density of states): 42 s on 4 vCPUs (AMD EPYC 9R45).", "r²SCAN+SOC single point with band energies (8 atoms, 147 k-points, bands at 9 k-points): 64 s on 4 vCPUs (AMD EPYC 7R43).", "The learned potential PET-OMat, first guess at the structure, which DFT may not use (8 atoms): 8 s on 4 vCPUs (Intel Xeon).", "r²SCAN single point, 13 runs: from 10 s (8 atoms, 245 k-points, light settings) to 2.5 min (8 atoms, 768 k-points, spin-polarised) on 4 vCPUs (Intel Xeon), summing to 8.1 min.", "r²SCAN single point, 4 runs (spin-polarised): from 15 s (32 atoms, 64 k-points, light settings) to 46 s (16 atoms, 300 k-points) on 16 vCPUs, summing to 1.7 min.", "r²SCAN single point (128 atoms, 48 k-points, spin-polarised): 17 min on 32 vCPUs (Intel Xeon).", "r²SCAN relaxation, 4 runs (spin-polarised): from 16 s (8 atoms, 245 k-points, 5 steps) to 68 s (16 atoms, 300 k-points, 4 steps) on 16 vCPUs (Intel Xeon), summing to 2.7 min.", "r²SCAN relaxation, 2 runs (8 atoms): 26 s (245 k-points, 6 steps) and 35 s (5×5×5 k-mesh, spin-polarised, 5 steps) on 4 vCPUs (Intel Xeon).", "r²SCAN relaxation (128 atoms, 3×3×3 k-mesh, spin-polarised, 4 steps): 14 min on 32 vCPUs (Intel Xeon).", "r²SCAN single point with band energies (8 atoms, 600 k-points, bands at 153 k-points, spin-polarised): 35 s on 16 vCPUs (Intel Xeon).", "r²SCAN single point with band energies, 2 runs (8 atoms, 600 k-points, spin-polarised): 58 s (bands at 11 k-points) and 65 s (bands at 15 k-points) on 4 vCPUs (Intel Xeon).", "The learned potential PET-OMat, relaxations of the shaken end members, with the choice of their supercell (128 atoms): 44 s on 4 vCPUs (Intel Xeon).", "icet and the learned potential PET-OMat, search for a special quasirandom structure, and its relaxation to start DFT from (128 atoms): 35 s on 4 vCPUs (Intel Xeon).", "Together these used 19 vCPU-hours.", "Of these, the runs added for a random alloy's supercell (methods run: r²SCAN, a learned potential) used 19 vCPU-hours.", "A calculation may also rest on runs that weren't added for it.", "Its runs, timed or not, include those on its pure end members."]}}